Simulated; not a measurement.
{"formula": "BaCaZnS3", "space_group": "Cmcm", "property": "spin–orbit splittings at the band edges", "method": {"name": "r²SCAN with spin–orbit coupling", "program": "dft", "known_error": "In our tests on 11 semiconductors with no atom heavier than tellurium, r²SCAN's split-off energies were typically 5% under the measured ones (in Carrier and Wei, arXiv:cond-mat/0403409), while its gaps are usually too narrow, and its spin splittings have had only one test against measurement (Sakano et al., arXiv:1205.3005)."}, "notes": ["The bands, and so the gap, were made self-consistent with spin–orbit coupling, with no atom moved.", "The crystal has an inversion, which with time reversal keeps every level twofold, so no band's spins are split.", "Coordinates of k are in the reciprocal axes of the conventional cell.", "The remaining notes are on the crystal's structure and ground state.", "The gap in r²SCAN is typically 20 to 30% too narrow, by our tests."], "caution": "Some of these results are doubtful; see the notes after them.", "values": {"r²SCAN_gap_without_the_coupling_eV": 2.56, "r²SCAN_gap_with_the_coupling_eV": 2.53, "valence_top_at": "Γ", "conduction_bottom_at": "zone-boundary point k = (0, 1, 0)", "valence_spin_splitting_meV": 0, "valence_spin_splitting_coefficient_α_eV_Å": 0, "conduction_spin_splitting_meV": 0, "conduction_spin_splitting_coefficient_α_eV_Å": 0}, "structure": {"cell": {"a": 4.081, "b": 13.657, "c": 10.604}, "sites": [["Ba", "4c", 0, 0.2538, 0.25], ["Ca", "4a", 0, 0, 0], ["Zn", "4c", 0, 0.5349, 0.25], ["S", "4c", 0, 0.935, 0.25], ["S", "8f", 0, 0.3671, 0.5731]], "relaxed_in": "r²SCAN", "starting_structure": "a calculated one from the Open Quantum Materials Database"}, "ground_state": {"method": "r²SCAN", "program": "dft", "energy_above_hull_meV_per_atom": 23, "magnetic_order": "none"}, "notes_on_the_results": {"notes": ["Without the coupling, the valence edge at Γ has three levels within 122 meV. With it, the second pair of levels there lies 46 meV lower than the first, and the third 174 meV lower. The closest fit to one threefold level has a split-off energy of 101 meV. That doesn't count as a value, since without the coupling another level lies only 126 meV beyond them, and may be among those pairs.", "Without the coupling, the conduction edge isn't a threefold level that lies clear of the other bands, so it gets no split-off energy."]}, "run_times": {"this_property": ["r²SCAN+SOC single point with band energies (12 atoms, 48 k-points, with a search for the band edges over many further k-points): 20 s on 16 vCPUs (AMD EPYC)."]}}